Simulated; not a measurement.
{"property": "XPS core-level shifts at a defect", "host": "zinc-blende CdTe", "formula": "CdTe", "space_group": "F-43m", "defect": "F on a site of Te next to a vacancy of Cd", "symbol": "F_Te–v_Cd(+1)", "charge": 1, "series": ["Core-level shifts of F in zinc-blende CdTe", "Core-level shifts of the host's atoms around a guest on a site of Te next to a vacancy of Cd in zinc-blende CdTe"], "method": "Every value is calculated by DFT, and not measured, in the plane-wave PAW program VASP 6.6.1. The cell has 216 sites, on a lattice from r²SCAN in our DFT code, with one mean-value k-point, a cutoff of 410 eV and the PAW files Cd, F and Te_GW. The start is the lowest state of this charge in an earlier search of many sites, shapes and spins, in r²SCAN and HSE06. Its relaxation is in the meta-GGA r²SCAN, as a closed shell. That state's bonds, charges and core levels are used to choose at most three atoms, within 5.5 Å of the defect. On that structure, r²SCAN, the screened hybrid HSE06 and the GGA PBEsol give each one's binding energy as the difference of two total energies (ΔSCF), without and with a whole core hole. Its electron leaves the cell, the valence electrons relax, and the atoms and the other core electrons are held. The hole has no spin, and there is no spin–orbit coupling. Such an energy holds a constant of the PAW file, so only its shift is given, from a reference in the same supercell. Our own code aligns each cell with the perfect one by its far atoms' core levels, and takes out the potential of a charged defect's images, as Kumagai and Oba's point charges (Phys. Rev. B 89, 195205) in the crystal's calculated static permittivity. Bader charges are from critic2, with the smooth valence density summed in the whole density's basins, so they can differ from all-electron ones. The warm-ups start from neutral atoms' density, which in a charged cell draws a harmless warning from VASP's mixer (BRMIX).", "definitions": "A positive shift is to a higher binding energy. It's that between two peaks of one sample, with one Fermi level, in the limit of few defects. A defect that moves the Fermi level also moves all the peaks together, which isn't counted. A charged defect's own potential is counted, with no screening by free carriers or by a nearby defect of the other sign. The initial-state part is from the Kohn–Sham core level in the ground state, and the screening part is the rest, which is negative where the electrons screen the hole better than at the reference. The final state is the one that an SCF with a closed shell reached, and there are no satellites, widths or intensities. Few atoms lie beside a dilute defect, so a shift doesn't show that its peak could be seen. A small v is a vacancy.", "lab_check": "This method missed its lab check, whose mark was a mean miss of 25%. On 36 shifts of a host's atom with one or two known bonds changed, r²SCAN's mean miss was 0.63 eV, or 56% of the measured shifts' mean size (59% in HSE06 and 52% in PBEsol). Of the 34 that were measured at 0.3 eV or more, it gave 33 the right sign and 1 almost no shift, but it gave the smaller shift of Si–H in silicon the wrong sign. All are lines of O, C, Si, Ge or As, so no metal's line was checked, and none was measured at a lone defect in a bulk crystal. They are of the same bond at a surface, at an interface or in a film, where its strain, screening and charge differ. Our shift was too large in 13 of the 14 where our defect was charged (mostly O–H), and too small in 15 of the 22 where it was neutral. On 6 shifts between two forms of a guest, mostly in heavily doped or implanted samples, r²SCAN's mean miss was 2.55 eV (89%), with every sign right. Most of that miss is from two shifts in SiO₂ between forms of opposite charge, which it made about 2.5 times too large.", "known_error": "In our tests in r²SCAN, a cell about twice as large moved 35 shifts at 16 charged defects by a mean 0.02 eV (1.5% of their mean size) and at most 0.08, and 12 shifts at 6 neutral ones by a mean 0.04 eV (6%) and at most 0.15, at a deep defect in silicon. A cutoff of 600 eV with harder PAW files for the light elements moved 20 shifts by a mean 0.01 eV (0.7%). Like atoms' core levels in the perfect cells differ by up to 0.04 eV, and mostly by under 0.01, so a shift of under 0.1 eV means little. Searching 61 defects again, with three times the random moves, found a lower state at 7 of their 183 stable charges (4%).", "lines": [{"line": "F 1s", "atom": "F1", "which": "the defect's own F", "neighbours_in_r²SCAN": "2 Cd at 2.20 Å", "Bader_charge_in_r²SCAN_e": -0.78, "against": "the line of F_Te(+1) in the same crystal", "shift_eV": {"r²SCAN": -0.08, "HSE06": -0.1, "PBEsol": -0.05}, "agreement_between_methods": "The three methods agree that it's within 0.1 eV of zero. They span 0.05 eV.", "parts_in_r²SCAN_eV": {"initial_state": -0.12, "screening": 0.04}, "alignment_and_images_included_in_r²SCAN_eV": -0.03, "reference_sites_in_r²SCAN": [{"neighbours": "2 Cd at 2.22 Å", "Bader_charge_e": -0.79}]}, {"line": "Te 3d", "atom": "Te3", "which": "the Te whose bonds the defect changes most, or one of several such, which is on or near a site of its own, 2.2 Å from the nearest part of the defect", "neighbours_in_r²SCAN": "1 Te at 2.81 Å and 2 Cd at 2.87 to 2.91 Å", "Bader_charge_in_r²SCAN_e": -0.29, "against": "the line of Te in the perfect crystal", "note": "With the hole the lowest empty level lies only 0.18 eV in r²SCAN and 0.15 eV in PBEsol above the highest filled one, at this k-point, and the far atoms feel only part of the charge that they do of a hole in the perfect crystal (72% in PBEsol). So some charge may have fallen towards that hole, or another final state may lie close by, and this shift is less sure.", "shift_eV": {"r²SCAN": 0.69, "HSE06": 0.76, "PBEsol": 0.58}, "agreement_between_methods": "The three methods agree on the sign. They span 0.18 eV, or 27% of their mean size.", "parts_in_r²SCAN_eV": {"initial_state": 0.77, "screening": -0.08}, "alignment_and_images_included_in_r²SCAN_eV": 0.11, "reference_sites_in_r²SCAN": [{"neighbours": "4 Cd at 2.84 Å", "Bader_charge_e": -0.6}]}, {"line": "Cd 3d", "atom": "Cd4", "which": "the Cd whose bonds the defect changes most, or one of several such, which is on or near a site of its own, 2.2 Å from the nearest part of the defect", "neighbours_in_r²SCAN": "1 F at 2.20 Å and 3 Te at 2.80 to 2.92 Å", "Bader_charge_in_r²SCAN_e": 0.82, "against": "the line of Cd in the perfect crystal", "shift_eV": {"r²SCAN": 0.24, "HSE06": 0.27, "PBEsol": 0.21}, "agreement_between_methods": "The three methods agree on the sign. They span 0.06 eV, or 25% of their mean size.", "parts_in_r²SCAN_eV": {"initial_state": 0.01, "screening": 0.23}, "alignment_and_images_included_in_r²SCAN_eV": 0.11, "reference_sites_in_r²SCAN": [{"neighbours": "4 Te at 2.84 Å", "Bader_charge_e": 0.6}]}], "structure_in_r²SCAN": {"shape": "One F lies between the sites, with 2 Cd at 2.20 Å. A 4-fold site of Cd is empty, 3.58 Å from the F. A 4-fold site of Te is empty, 1.03 Å from the F. The two empty sites are 2.84 Å apart. Of the host's other atoms, these have drawn together: Te–Te from 4.64 to 2.81 Å. Of the host's other atoms, these have drawn apart: Te–Cd from 2.84 to 4.19 Å and Cd–Te from 2.84 to 4.19 Å.", "largest_force_eV_per_Å": 0.03, "triplet_above_the_closed_shell_at_this_structure_and_k_point_eV": 1.47, "nearest_and_most_shifted_atoms": {"columns": "atom, x, y and z (Å from the defect's middle), Bader charge (e), and initial-state shift (eV; Cd 3d, F 1s and Te 3d) from its own site in the perfect crystal, or for one of the defect's own atoms from its reference", "rows": ["F1 -1.232 0.582 -0.581 -0.78 -0.12", "Te2 3.125 -0.102 2.088 -0.29 +0.77", "Te3 3.125 -2.088 0.102 -0.29 +0.77", "Cd4 -2.003 -0.956 -1.956 +0.82 +0.01", "Cd5 -2.004 1.958 0.957 +0.82 +0.01", "Te6 -0.061 -2.592 2.591 -0.54 -0.34", "Cd7 1.780 2.512 -2.512 +0.59 +0.58", "Te8 -3.503 3.810 -0.564 -0.59 +0.18", "Te9 -3.503 0.562 -3.810 -0.59 +0.18", "Te10 -3.500 0.451 2.778 -0.59 +0.13", "Te11 -3.500 -2.778 -0.452 -0.59 +0.13", "Te12 -0.271 -2.554 -3.675 -0.59 +0.40", "Te13 -0.271 3.676 2.553 -0.59 +0.40", "Cd14 1.302 -4.313 4.313 +0.59 -0.05", "Cd15 4.747 -1.217 4.227 +0.59 +0.17", "Cd16 4.747 -4.227 1.217 +0.59 +0.17", "Te17 -0.246 3.839 -3.840 -0.58 +0.35", "Cd18 1.024 -4.675 -2.446 +0.57 +0.59", "Cd19 1.024 2.446 4.674 +0.57 +0.59"]}, "references": {"F_Te(+1)": "One F lies 0.95 Å from a 4-fold site of Te, with 2 Cd at 2.22 Å."}, "primitive_cell_Å": ["3.2787 -3.2787 0.0000", "-3.2787 0.0000 -3.2787", "3.2787 3.2787 0.0000"], "supercell_matrix": [[-3, -6, -3], [-3, 0, 3], [-3, 0, -3]], "nearest_image_Å": 19.7}, "run_times": ["r²SCAN relaxation in VASP, with core levels and a triplet's single point, 2 runs (215 to 216 atoms): 6,045 to 9,570 s each on 16 vCPUs (AMD EPYC).", "r²SCAN relaxation of the perfect cell in VASP, with core levels (216 atoms): 4,543 s on 16 vCPUs (AMD EPYC).", "r²SCAN single point in VASP, and its Bader charges in critic2, 3 runs (215 to 216 atoms): 1,247 to 3,479 s each on 16 vCPUs (AMD EPYC).", "r²SCAN single points without a core hole and with each, in VASP, from a semilocal warm-up, 4 runs (215 to 216 atoms): 2,780 to 7,340 s each on 16 vCPUs (AMD EPYC, Intel Xeon).", "HSE06 single point without a core hole, in VASP, from a semilocal warm-up, 3 runs (215 to 216 atoms): 9,036 to 11,370 s each on 16 vCPUs (AMD EPYC, Intel Xeon).", "HSE06 single point with a core hole, in VASP, from a semilocal warm-up, 6 runs (215 to 216 atoms): 7,390 to 11,482 s each on 16 vCPUs (AMD EPYC, Intel Xeon).", "PBEsol single points without a core hole and with each, in VASP, from a semilocal warm-up, 4 runs (215 to 216 atoms): 1,666 to 9,113 s each on 16 vCPUs (AMD EPYC, Intel Xeon).", "PBEsol single point without a core hole, in VASP, from a semilocal warm-up (216 atoms): 1,190 s on 16 vCPUs (AMD EPYC)."]}